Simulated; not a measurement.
{"formula": "InGaN2", "space_group": "I-42d", "property": "point defect", "of": {"defect": "Mg on Ga's site"}, "method": {"name": "HSE06 supercell at one k-point, with the atoms held where r²SCAN left them after a search in PBEsol, and corrected for its size", "program": "VASP 6.6.1, with our DFT code for the band gap and the permittivities, and pydefect 0.10.1 for the correction", "known_error": "Only two deep acceptors' levels were checked, which were 0.06 and 0.13 eV deeper than measured."}, "notes": ["Charges from +1 to −1 were calculated, in a supercell of 64 atoms whose images lie 9.5 Å apart. There, at one mean-value k-point, away from Γ, VASP relaxed nine defect structures with PBEsol, and then, with r²SCAN, the best at each charge that the defect held. A relaxation stops, often at its first step in the second functional, once it is predicted to gain under 4 meV more in the first or 8 meV in the second, and that gain is counted. One that runs out of steps may have up to 50 meV left. The size correction (after Kumagai and Oba) uses a static permittivity of 12.0 to 12.3 by axis.", "Only the nearest neighbours are listed, so longer bonds may be left out.", "A shallow level's depth isn't the hybrid's own, since the model takes its mass and permittivity from the study in r²SCAN."], "caution": "Some of these results are doubtful; see the notes after them.", "structure": {"cell": {"a": 4.771, "c": 9.364}, "sites": [["In", "4a", 0, 0, 0], ["Ga", "4b", 0, 0, 0.5], ["N", "8d", 0.2863, 0.25, 0.125]], "relaxed_in": "r²SCAN", "starting_structure": "a calculated one from the Alexandria database"}, "values": {"host_band_gap_eV": 1.5, "stable_charges": [0, -1], "transition_levels": [{"charges": "0/-1", "above_valence_band_eV": 0.04, "below_conduction_band_eV": 1.45, "kind": "shallow acceptor"}]}, "ground_state": {"method": "r²SCAN", "program": "our DFT code", "energy_above_hull_meV_per_atom": 33, "magnetic_order": "none"}, "notes_on_the_results": {"notes": ["VASP then ran HSE06 on two of the defect's structures and on the perfect cell, with the atoms held. Those are the states that were stable in r²SCAN or might become so, and the hybrid hasn't tested any other charge. The valence-band top is the perfect cell's highest level, moved by r²SCAN's step from its k-point to the true top, and the gap of 1.5 eV is HSE06's by our DFT code.", "As the Fermi level rises through the gap, the defect's charge goes from 0 to −1. (0/−1) is shallow: no deeper state of its hole was found, and a hydrogen-like model with a calculated band mass of 0.49 free-electron masses binds it by roughly 0.045 eV. No positive state was found to be stable in the gap.", "Counting from the valence-band top, the study from r²SCAN's energies, in the same gap, has (0/−1) shallow, about 0.045 eV from the valence-band top by a hydrogen-like model.", "At a charge of −1, it has 4 N at 2.04 Å, where Ga had 4 N at 1.96 Å.", "In HSE06 some of the charge is in a band at a charge of 0, so that state is left out.", "These further numbers aren't settled. A state at a charge of 0 isn't counted, since some of the charge is in a band. If it is counted, then by HSE06's own states, at 0 and −1, (0/−1) lies 0.21 eV above the valence-band top. The energy of so spread a hole depends on the cell. At its one k-point, the perfect crystal's highest filled level lies 0.13 eV below the valence-band top, and the hole gains up to 0.15 eV by exchange with itself.", "The remaining notes are on the crystal's structure and ground state.", "At its size, the gap in r²SCAN is typically 20 to 40% too narrow, by our tests, and can be under half the real one."]}, "run_times": {"this_property": ["Our DFT code, r²SCAN single point (8 atoms, 5×5×5 k-mesh): 7 s on 4 vCPUs (AMD EPYC).", "Our DFT code, HSE06 single point (8 atoms, 147 k-points): 8.5 min on 16 vCPUs (AMD EPYC).", "Our DFT code, r²SCAN single point with band energies (8 atoms, 6×6×6 k-mesh, bands at 4 k-points): 8 s on 4 vCPUs (AMD EPYC).", "Our DFT code, r²SCAN DFPT Γ-point phonons, permittivity and Born charges with their ground state (8 atoms, 400 k-points, further k-points of its own for the field's response): 30 s on 16 vCPUs (AMD EPYC).", "pydefect, finite-size charge corrections, 10 runs: 2 to 3 s each on 4 vCPUs (AMD EPYC), summing to 24 s.", "Its runs, timed or not, include those on the perfect crystal, and the semilocal search for the defect's structures."]}}